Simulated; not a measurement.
{"formula": "GaHfSe", "space_group": "P4/nmm", "property": "electric field gradients and quadrupole couplings", "method": {"name": "r²SCAN", "program": "dft", "known_error": "In our tests on 74 crystals, 83 quadrupole couplings of various elements lay typically 10% from the measured ones, and within 25% four times in five, though small ones can be far off."}, "notes": ["The gradients are for atoms at rest. Vzz is the tensor's principal value of largest size. A coupling is the size of eQVzz/h, for the isotope's tabulated quadrupole moment Q (Stone, IAEA, INDC(NDS)-0833, 2021).", "Spin–orbit coupling is left out, which can move the gradients at and beside Hf. In our tests it moved some heavy elements' by next to nothing, and Bi's in Bi₂Se₃ by over half."], "caution": "Some of these results are doubtful; see the notes after them.", "values": {"sites": {"Ga": {"Vzz_1e21_V_per_m2": -11.6, "asymmetry": 0.0, "Vzz_axis": "along c", "isotope": "69Ga", "quadrupole_coupling_size_MHz": 47.8, "highest_NQR_line_MHz": 23.9}, "Hf": {"Vzz_1e21_V_per_m2": -4.03, "asymmetry": 0.0, "isotope": "177Hf", "quadrupole_coupling_size_MHz": 328, "highest_NQR_line_MHz": 70.4}, "Se": {"Vzz_1e21_V_per_m2": -3.29, "asymmetry": 0.0}}}, "structure": {"origin_choice": 2, "cell": {"a": 3.654, "c": 8.475}, "sites": [["Ga", "2a", 0.75, 0.25, 0], ["Hf", "2c", 0.25, 0.25, 0.2701], ["Se", "2c", 0.25, 0.25, 0.6183]], "relaxed_in": "r²SCAN", "starting_structure": "a calculated one from the Alexandria database"}, "ground_state": {"method": "r²SCAN", "program": "dft", "energy_above_hull_meV_per_atom": 66, "magnetic_order": "none"}, "notes_on_the_results": {"notes": ["By Löwdin's projections, Ga's p orbital along the axis of Vzz holds 0.99 electrons, and the two across it 0.66 each on average. These counts move charge from anions to cations, so they compare only between sites with like neighbours, and to about 0.03 electron. In our tests such counts followed large changes of a gradient, but not always those of about 10%.", "At Hf and Se, a coarser mesh of k-points may change the gradient by up to a quarter, or by 0.04 × 10²¹ V/m² where it is small."]}, "run_times": {"this_property": ["r²SCAN single point with electric field gradients (6 atoms, 3,388 k-points): 15 s on 16 vCPUs (AMD EPYC).", "r²SCAN single point with electric field gradients (6 atoms, 1,620 k-points): 29 s on 4 vCPUs (AMD EPYC).", "r²SCAN single point (6 atoms, 768 k-points): 22 s on 4 vCPUs (AMD EPYC).", "Together these used 7.4 vCPU-minutes."]}}